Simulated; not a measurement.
{"formula": "Y2ScPt9", "space_group": "P4/mmm", "property": "optical response and colour of a metal", "method": {"name": "r²SCAN", "program": "dft", "known_error": "In our tests on 21 metals, its reflectance near 633 nm missed the measured one by 4 percentage points in the median, but by 19 to 28 in copper, TiN and AuAl₂, and in an earlier test by 38 in VN."}, "notes": ["The spectrum is that of independent particles, without local fields or spin–orbit coupling. The free electrons' damping isn't calculated, but taken as 0.1 eV. The transitions between bands are smeared by 0.1 eV, and their lifetimes, which would smooth peaks and dips, are left out.", "A reflectance is a flat surface's at normal incidence, and the colour is that of its mirror reflection in daylight. They and ε are means over polarisations. The film is free-standing and has that mean ε, and the sunlight is AM1.5G. The sphere is far smaller than the wavelength, and a value for a range is a mean over photon energy.", "The lowest plasmon is taken as the first energy at which ε₁ rises through zero with an ε₂ under 2, or under 5 if that zero is sharp. The strongest peak of energy loss can lie far higher. Over 8 eV ε₁ often grazes zero, so the plasmon can be many eV wide, and another zero could have counted. Its energy hasn't been tested against measurement."], "values": {"unscreened_plasma_energy_of_free_electrons_eV": 4.59, "least_unscreened_plasma_energy_over_polarisations_eV": 4.41, "polarisation_of_plasmon_and_onset": "none, as they are those of the mean ε", "lowest_plasmon_eV": 12.59, "interband_onset_eV": null, "reflectance_percent": {"450 nm": 65, "550 nm": 60, "633 nm": 52, "650 nm": 51}, "permittivity_at_633_nm": {"ε1": 21, "ε2": 23}, "interband_ε2": {"0.5 eV": 18, "0.75 eV": 17, "1 eV": 15, "1.25 eV": 25, "1.5 eV": 17, "2 eV": 24, "3 eV": 20, "5 eV": 11}, "colour_CIELAB": {"L*": 81, "a*": -4, "b*": -5, "C*": 7}, "sunlight_absorbed_by_an_opaque_piece_percent": 43, "daylight_through_a_10_nm_film_percent": 11, "width_of_hyperbolic_range_eV": 0.0, "absorption_of_a_small_sphere_in_water_um2_per_um3": {"400 to 700 nm": 7.9, "700 to 1350 nm": 5.0}, "mean_interband_ε2_from_800_to_2500_nm": 18}, "structure": {"cell": {"a": 4.059, "c": 12.168}, "sites": [["Y", "2g", 0, 0, 0.3304], ["Sc", "1a", 0, 0, 0], ["Pt", "1c", 0.5, 0.5, 0], ["Pt", "2e", 0, 0.5, 0.5], ["Pt", "2h", 0.5, 0.5, 0.3296], ["Pt", "4i", 0, 0.5, 0.1586]], "relaxed_in": "r²SCAN", "starting_structure": "a calculated one from the Alexandria database"}, "ground_state": {"method": "r²SCAN", "program": "dft", "energy_above_hull_meV_per_atom": 5, "magnetic_order": "none"}, "notes_on_the_results": {"notes": ["The free electrons' plasma energy is 4.59 eV (4.7 across c and 4.4 along c). The mean ε₁ first rises through zero at 0.94 eV, but with an ε₂ of 17 that is too damped to count as a plasmon. The lowest zero that is sharp, or has little loss, is the plasmon at 12.59 eV.", "Up to 8 eV, the mean ε₂ of the transitions between bands has local peaks of 25 at 1.2 eV, 41 at 2.4 eV and 14 at 4.6 eV. It is already over 1 at 0.3 eV, the lowest energy that is looked at, so no onset is given. A clear window, in which it stays under 1 just above the plasmon, is looked for only where the plasmon lies under 5 eV.", "Between 0.5 and 5 eV, a small sphere of it in water absorbs with its most prominent peak at 3.98 eV, where its cross-section for each volume is 43 μm² per μm³ and ε is −2.3 + 9.6i for the polarisation that absorbs most. The sphere's plasmon needs ε₁ near −3.5 and a small ε₂.", "From 2.47 eV to 2.53 eV, ε₁ is negative for one polarisation and positive for another. But to count as hyperbolic it has to be larger in size than ε₂ in both, and no such range is 0.05 eV wide. Within that stretch it comes nearest at 2.49 eV, where ε is −1.8 + 40i across c and 1.4 + 37i along c."]}, "run_times": {"this_property": ["r²SCAN single point with independent-particle optics (12 atoms, 288 k-points, 219 bands, k·p interpolation between the k-points): 3.0 min on 4 vCPUs (AMD EPYC)."]}}